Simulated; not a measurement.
{"fragment": "MoO", "formula": "MoO", "face": "β-Mo₂N(001)", "about": "Part of a network of reactions for the thermal atomic layer deposition of Mo2N on itself. The slab was cut from the crystal at rev-vdW-DF2's lattice (a = 4.244, c = 7.987 Å), and is 10.3 Å thick, with its lowest 67% of atoms held and Mo and N outermost. In rev-vdW-DF2 it had the lowest surface energy of 12 endings with the film's own formula, of 8 low-index faces that aren't polar, each in its smallest cell. In rev-vdW-DF2's tests of this slab with Cl, CO and an adatom, a finer k-mesh than the energies' moved an energy of adsorption by up to 0.03 eV (1.3%), a wider cell (where the site was the same) by 0.01 eV (0.4%), and more held layers by 0.01 eV (0.6%), where the percentages are of those energies' mean size. In rev-vdW-DF2 3.5% of the bulk crystal's phonon modes are imaginary, down to 125i cm⁻¹, so it may distort, though this slab didn't. By that functional's static energies this ending would take up more N wherever the film is stable, so a lone fragment here binds to a face that would probably be partly covered. Vibrations are taken on a rigid slab, so by the reduced mass the stretch of a bond to one of its N, other than H's, can be a quarter or more too low. The film is taken to be this form of the crystal, though it may grow in another, or be amorphous.", "method": "Plane-wave PAW DFT. rev-vdW-DF2 made the structures and vibrations, from starts that learned potentials proposed, and r²SCAN+rVV10, optB88-vdW and RPBE are single points on those structures. optB88-vdW is close kin to rev-vdW-DF2, so their agreement shows little, and RPBE has no dispersion, so it binds large fragments too weakly. A star marks what is adsorbed. Each fragment is alone in its cell on a clean face, where a film that grows is crowded and rough. Energies are electronic, with no zero-point energy unless they say so. The slab is Mo72N36, with its lowest 72 atoms held, in a cell of 1.08 nm² by 27.5 Å, with a dipole correction. Its k-mesh is 2×2 shifted for structures and 3×3 shifted for energies, which are extrapolated from a Gaussian smearing of 0.2 eV. Each energy had a search for lower electronic states. rev-vdW-DF2's also tested for a magnet, and the other methods have spin only where it found one. Free molecules and solids were relaxed in rev-vdW-DF2 too, in cells and meshes of their own, and each method has one cutoff for them and the slab. Atoms count as bonded within 1.22 times the sum of their covalent radii plus 0.1 Å, and hollows of different stacking aren't told apart. Wavenumbers are with the slab held still, so by the reduced mass the stretch of a bond to one of its atoms is too low, by up to about half where that atom is much the lighter.", "search": "The learned potential PET-MAD relaxed 40 starts, which were made by docking it at random sites. It then tried 16 changes to the lowest. Another learned potential relaxed 48 more starts. DFT relaxed 4 of the proposed structures.", "known_errors": ["Against 9 binding energies of H, O and small molecules on Ru, Rh and Ir, derived from measurements, the mean absolute error was 0.33 eV (29% of the mean size) in rev-vdW-DF2, 0.49 (43%) in r²SCAN+rVV10, 0.33 (29%) in optB88-vdW and 0.29 (25%) in RPBE. In rev-vdW-DF2, all of them were too strong. RPBE's error is mostly that of NH₃ and two alkanes, which it binds too weakly or not at all. In rev-vdW-DF2, 7 differences between them of over 0.2 eV (0.61 on average) were 25% off, and 100% had the right sign. So rev-vdW-DF2 missed our pass mark (0.2 eV and 25%, with differences under 50% off and 85% right in sign). Trends between faces are barely tested. No measured case had a halogen, a precursor or a large ligand, or was on Mo or a compound.", "In all 26 whole reactions that were checked against tabulated enthalpies (of metal halides, carbonyls and RuO₄), all four methods put the way from the gaseous precursor to the film too far uphill, by a mean 1.6 to 1.9 eV a molecule (47% to 57% of the mean size). Their spread doesn't show this error, and how it's shared among the steps is unknown.", "A random 75 early fragments were searched again, about three times as hard and from another seed. In rev-vdW-DF2 that found a state over 0.1 eV lower (3% of a mean formation energy) in 6 of them, by at most 0.8 eV. The larger ones among them had had about 50 to 65 starts on PET-MAD, where later ones have 112."], "formation_energy_eV": {"reaction": "Mo(solid) + H2O(g) → MoO* + H2(g)", "rev-vdW-DF2": 0.34, "r²SCAN+rVV10": 0.46, "optB88-vdW": 0.19, "RPBE": 0.75, "range": "0.56 eV, 129% of their mean size (0.27 eV without RPBE)", "signs": "agree"}, "in_rev-vdW-DF2": {"bonded": "Mo to 4 Mo; O to 1 Mo", "bonds_to_the_slab_Å": {"Mo1–Mo(s)": [2.59, 2.59, 2.69, 2.71], "O2–Mo(s)": [2.02]}, "own_bonds_Å": {"Mo1–O2": 1.83}, "bader_charge_e": -0.42, "bader_charges_e": {"Mo1": 0.51, "O2": -0.94}, "work_function_eV": {"clean": 4.15, "with_it": 4.23}, "d_band_centre_of_the_bonded_atoms_when_clean_eV": -0.3, "largest_move_of_a_slab_atom_Å": 0.12, "wavenumbers_cm-1": "103 132 165 240 388 683", "poses_and_their_eV_above_it_on_the_structures_mesh": [["Mo to 4 Mo; O to 1 Mo", 0.0], ["Mo to 4 Mo; O to 1 Mo", 0.08], ["Mo to 5 Mo", 0.49]], "structure_Å": "Mo1 0.00 0.00 1.41; O2 1.27 1.27 1.75; Mo(s) 1.50 1.49 -0.25; Mo(s) -1.52 -1.50 -0.26; Mo(s) -1.45 1.41 -0.22; Mo(s) 1.39 -1.45 -0.22"}, "run_times": ["a search for a fragment's poses with the learned potential PET-MAD (110 atoms): 519 s on 16 vCPUs (Intel Xeon).", "relaxations with a learned potential, and not DFT (110 atoms): 8 s on one shared H100.", "rev-vdW-DF2 relaxation of a slab, 5 runs (108 to 110 atoms): 56 to 604 s each on 16 vCPUs (AMD EPYC, Intel Xeon).", "rev-vdW-DF2 single point on a slab, with a search for lower electronic states, 3 runs (108 to 110 atoms): 31 to 1,487 s each on 16 vCPUs (AMD EPYC, Intel Xeon).", "r²SCAN+rVV10 single point on a slab, with a search for lower electronic states, 2 runs (108 to 110 atoms): 227 to 305 s each on 16 vCPUs (AMD EPYC).", "optB88-vdW single point on a slab, with a search for lower electronic states, 2 runs (108 to 110 atoms): 72 to 95 s each on 16 vCPUs (AMD EPYC, Intel Xeon).", "RPBE single point on a slab, with a search for lower electronic states, 2 runs (108 to 110 atoms): 122 to 184 s each on 16 vCPUs (Intel Xeon).", "rev-vdW-DF2 force constants of an adsorbate by finite differences in the DFT code (110 atoms): 261 s on 16 vCPUs (AMD EPYC)."]}